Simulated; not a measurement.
{"formula": "Pt5Ag4", "space_group": "I4/mmm", "property": "electric field gradients and quadrupole couplings", "method": {"name": "r²SCAN", "program": "dft", "known_error": "These runs use's own PAW data, which differ from the ground state's."}, "notes": ["The gradients are for atoms at rest. Vzz is the tensor's principal value of largest size. A site's number counts its element's sites in the structure's order.", "Spin–orbit coupling is left out, which can move the gradients at and beside Pt. In our tests it moved some heavy elements' by next to nothing, and Bi's in Bi₂Se₃ by over half."], "caution": "Some of these results are doubtful; see the notes after them.", "structure": {"cell": {"a": 8.555, "c": 3.928}, "sites": [["Pt", "2a", 0, 0, 0], ["Pt", "8h", 0.3344, 0.3344, 0], ["Ag", "8i", 0.3322, 0, 0]], "relaxed_in": "r²SCAN", "starting_structure": "a calculated one from the Alexandria database"}, "values": {"sites": {"Pt1": {"Vzz_1e21_V_per_m2": -1.76, "asymmetry": 0.0, "Vzz_axis": "along c"}, "Pt2": {"Vzz_1e21_V_per_m2": -4.29, "asymmetry": 0.66, "Vzz_axis": "at right angles to c"}, "Ag": {"Vzz_1e21_V_per_m2": -1.89, "asymmetry": 0.68}}}, "ground_state": {"method": "r²SCAN", "program": "dft", "energy_above_hull_meV_per_atom": 73, "magnetic_order": "none"}, "notes_on_the_results": {"notes": ["By Löwdin's projections in the DFT code, Pt1's d orbitals hold 9.06 electrons, and dxy + dx²−y² − (dxz + dyz)/2 − dz² is +0.11, with z along the axis of Vzz; Pt2's d orbitals hold 9.13 electrons, and dxy + dx²−y² − (dxz + dyz)/2 − dz² is −0.14, with z along the axis of Vzz. These counts move charge from anions to cations, so they compare only between sites with like neighbours, and to about 0.03 electron. A positive imbalance makes Vzz more positive, but uneven p orbitals, which aren't counted, often outweigh it.", "The gradient at Pt1 and Pt2 is what is left of large parts that cancel.", "At Ag, a coarser mesh of k-points may change the gradient by up to a quarter, or by 0.04 × 10²¹ V/m² where it is small.", "We haven't compared a gradient at Pt1 and Pt2 with measurement, so the known error doesn't cover it.", "The remaining notes are on the crystal's structure and ground state.", "Spin–orbit coupling takes the ground state's density of states at the Fermi level from 0.44 to 0.55 per eV per atom."]}, "run_times": {"this_property": ["r²SCAN single point with electric field gradients (9 atoms, 3,000 k-points): 2.0 min on 4 vCPUs (Intel Xeon).", "r²SCAN single point with electric field gradients on a coarser k-mesh as a check (9 atoms, 1,296 k-points): 79 s on 4 vCPUs (Intel Xeon).", "r²SCAN single point (9 atoms, 648 k-points): 50 s on 4 vCPUs (Intel Xeon).", "Together these used 16 vCPU-minutes."]}}